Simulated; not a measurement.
{"formula": "Fe2O3", "space_group": "Cmcm", "property": "band gap", "method": {"name": "HSE06, without phonons or spin–orbit coupling", "program": "dft", "known_error": "In our tests on 44 magnetic insulators of 3d metals, HSE06 missed the measured gap, mostly an edge of absorption, by 0.7 eV on average, and was usually too wide."}, "notes": ["The least direct gap is taken within one spin.", "HSE06's band edges were sought on its k-mesh, at points where the ground state's bands lie at or near their edges, and where its own levels pointed to a narrower gap. So a place that symmetry doesn't fix is usually taken from those bands, and is only rough.", "Coordinates of k are in the reciprocal axes of the conventional cell.", "The remaining notes are on the crystal's structure and ground state.", "r²SCAN+U can choose the wrong magnetic order, or give one to a crystal that really has none."], "values": {"band_gap_eV": 2.3, "gap_type": "indirect", "valence_top_at": "near k = (0.29, 1, 0)", "conduction_bottom_at": "zone-boundary point k = (0, 1, 0)", "least_direct_gap_eV": 2.64, "least_direct_gap_at": "zone-boundary point k = (0, 1, 0)", "sizes_of_the_largest_moments_within_atomic_spheres_μB": {"Fe": 3.98}}, "measured": ["Measured on Fe2O3 (α): band gap 2.2 eV (n-type).", "Measured on Fe2O3 (α, corundum type, R-3c): band gap 2.1 eV.", "Measured on Fe2O3 (α, corundum, R-3c): ordered moment 5 μB (for Fe).", "Measured on Fe2O3 (hematite, R-3c): ordered moment 4.9 μB (for Fe, bulk).", "Measured on Fe2O3 (corundum, R-3c): smallest direct gap 2.58 eV (photoelectrochemical spectral response)."], "structure": {"cell": {"a": 2.816, "b": 9.438, "c": 7.19}, "sites": [["Fe", "4a", 0, 0, 0], ["Fe", "4c", 0, 0.2461, 0.25], ["O", "4c", 0, 0.8963, 0.25], ["O", "8f", 0, 0.3616, 0.5761]], "relaxed_in": "r²SCAN+U (U = 2.5 eV on Fe)", "starting_structure": "a calculated one from the Materials Project"}, "ground_state": {"method": "r²SCAN+U", "program": "dft", "energy_above_hull_meV_per_atom": 176, "band_gap_eV": 1.56, "magnetic_order": "ferrimagnetic"}, "notes_on_the_results": {"notes": ["Both edges belong to the spin of the positive moments.", "The remaining notes are on the crystal's structure and ground state.", "The crystal lies 176 meV per atom above another structure of this formula, a measured one (COD 2101167) in space group R-3c.", "Its opposed Fe moments are equal, as in an antiferromagnet, and it counts as ferrimagnetic only because no symmetry relates their sites."]}, "run_times": {"this_property": ["HSE06 single point with band energies (10 atoms, 96 k-points, bands at 4 k-points, spin-polarised): 20 s on 16 vCPUs (AMD EPYC)."]}}